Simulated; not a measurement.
{"formula": "BaSb2Se4", "space_group": "P2_1/c", "property": "point defect", "of": {"defect": "Sn on Sb's site", "site": ["Sb", "4e", 0.3956, 0.0347, 0.5936]}, "method": {"name": "HSE06 supercell at one k-point, with the atoms held where r²SCAN+rVV10 left them after a search in PBEsol, and corrected for its size", "program": "VASP 6.6.1, with our DFT code for the band gap and the permittivities, and pydefect 0.10.1 for the correction"}, "notes": ["Only the nearest neighbours are listed, so longer bonds may be left out.", "The remaining notes are on the crystal's structure and ground state.", "The gap in r²SCAN+rVV10 is typically 20 to 30% too narrow, by our tests."], "caution": "Some of these results are doubtful; see the notes after them.", "structure": {"cell": {"a": 8.572, "b": 20.863, "c": 12.495, "beta": 132.21}, "sites": [["Ba", "4e", 0.1572, 0.1913, 0.1053], ["Ba", "4e", 0.3378, 0.7039, 0.8951], ["Sb", "4e", 0.0106, 0.5058, 0.3551], ["Sb", "4e", 0.1611, 0.6224, 0.1422], ["Sb", "4e", 0.3773, 0.1108, 0.882], ["Sb", "4e", 0.3956, 0.0347, 0.5936], ["Se", "4e", 0.0168, 0.0362, 0.6654], ["Se", "4e", 0.1906, 0.6454, 0.3595], ["Se", "4e", 0.2017, 0.2172, 0.8564], ["Se", "4e", 0.2321, 0.1553, 0.5717], ["Se", "4e", 0.2343, 0.5879, 0.6787], ["Se", "4e", 0.3174, 0.7301, 0.1461], ["Se", "4e", 0.3643, 0.0584, 0.0695], ["Se", "4e", 0.3978, 0.0758, 0.3967]], "relaxed_in": "r²SCAN+rVV10", "starting_structure": "a measured one from the Crystallography Open Database"}, "values": {"host_band_gap_eV": 1.64, "stable_charges": [1, -1], "transition_levels": [{"charges": "+1/-1", "above_valence_band_eV": 0.56, "below_conduction_band_eV": 1.09}]}, "ground_state": {"method": "r²SCAN+rVV10", "program": "our DFT code", "energy_above_hull_meV_per_atom": 0, "magnetic_order": "none"}, "notes_on_the_results": {"notes": ["Charges from +1 to −1 were calculated, in a supercell of 112 atoms whose images lie 12.5 Å apart. There, at one mean-value k-point, away from Γ, VASP relaxed eleven defect structures with PBEsol, and then, with r²SCAN+rVV10, the best at each charge that the defect held. A relaxation stops, often at its first step in the second functional, once it is predicted to gain under 4 meV more in the first or 8 meV in the second, and that gain is counted. One that runs out of steps may have up to 50 meV left. The size correction (after Kumagai and Oba) uses a static permittivity of 17 to 50 by axis. Of three sites it is on the one that is lowest at a charge of −1, by 0.09 and 0.20 eV in PBEsol. Its other charges were started only there, and on another site its levels may differ. Of the four sites that Sb has, only three were calculated.", "VASP then ran HSE06 on four of the defect's structures and on the perfect cell, with the atoms held. Those are the states that were stable in r²SCAN or might become so, and the hybrid hasn't tested any other charge. The valence-band top is the perfect cell's highest level, moved by r²SCAN's step from its k-point to the true top, and the gap of 1.6 eV is HSE06's by our DFT code. These values leave out spin–orbit coupling, which narrows the ground state's gap by 0.07 eV.", "As the Fermi level rises through the gap, the defect's charge goes from +1 to −1. (+1/−1) lies 0.56 eV above the valence-band top and 1.09 eV below the conduction-band bottom. It takes more than one electron at once (negative U), and there the charge 0 lies 0.13 eV higher.", "Counting from the valence-band top, the study from r²SCAN+rVV10's energies, in the same gap, has (+1/−1) at 0.51 eV.", "At a charge of −1, it has 5 Se at 2.80 to 3.16 Å, where Sb had 5 Se at 2.62 to 3.13 Å. At a charge of +1, it has 5 Se at 2.56 to 2.73 Å, where Sb had 5 Se at 2.62 to 3.13 Å, and lies 0.5 Å off the site."], "on_the_method": {"known_error": "Twenty donors' levels were 0.13 eV from measured ones on average, but the eight deeper than 0.1 eV were 0.3 off and the worst 1.2."}}, "run_times": {"this_property": ["Our DFT code, r²SCAN single point, 2 runs (56 atoms): 21 s (8 k-points) and 43 s (24 k-points) on 16 vCPUs (AMD EPYC).", "Our DFT code, r²SCAN single point with band energies, 6 runs (56 atoms, 8 k-points): from 32 s (bands at 11 k-points) to 1.9 min (bands at 53 k-points) on 16 vCPUs (AMD EPYC), summing to 7.0 min.", "Our DFT code, r²SCAN single point with band energies (56 atoms, 16 k-points, bands at 4 k-points): 3.2 min on 4 vCPUs (Intel Xeon).", "Our DFT code, HSE06 single point with band energies (56 atoms, 4 k-points, bands at 3 k-points): 95 min on 32 vCPUs (Intel Xeon).", "Our DFT code, r²SCAN DFPT Γ-point phonons, permittivity and Born charges with their ground state (56 atoms, 12 k-points, further k-points of its own for the field's response): 17 min on 16 vCPUs (AMD EPYC).", "Our DFT code, r²SCAN DFPT Γ-point phonons with their ground state (56 atoms, 36 k-points): 32 s on one H100 GPU.", "pydefect, finite-size charge corrections, 19 runs: 2 to 5 s each on 4 vCPUs (AMD EPYC), summing to 56 s.", "Its runs, timed or not, include those on the perfect crystal, and the semilocal search for the defect's structures."]}}